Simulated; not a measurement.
{"title": "HF breaking the Ge–Ge back bond of (*Ge)₂(*SiH)GeH, on Si₀.₅Ge₀.₅(100)-(2×1), with one H on each dimer atom", "sort": "cleavage of a back bond", "process": "chemical etching, by neutral molecules or atoms in a vacuum, with no ions, light or solvent", "equation": "(*Ge)₂(*SiH)GeH + HF(g) → (*Ge)(*SiH)GeHF + *GeH", "notation": "A star marks an atom that is bound to the rest of the solid, a dot a dangling bond, and (g) one molecule or atom in the gas.", "surface": "Si₀.₅Ge₀.₅(100)-(2×1), with one H on each dimer atom.", "molecules": ["HF, hydrogen fluoride"], "series": [{"series": "A molecule breaks one of a surface atom's bonds (the proton's relay: none; the surface: Si₀.₅Ge₀.₅(100)-(2×1), with one H on each dimer atom; the site: 1; the bond: to *Ge (a back bond); the atom's end groups: H; the atom's bonds to the solid: 3)", "what_changes": "the etchant", "here": "HF"}, {"series": "A molecule breaks one of a surface atom's bonds (the etchant: HF; the proton's relay: none; the surface: Si₀.₅Ge₀.₅(100)-(2×1), with one H on each dimer atom; the site: 1; the atom's end groups: H; the atom's bonds to the solid: 3; the kind of bond: one to the solid)", "what_changes": "the bond", "here": "to *Ge (a back bond)"}, {"series": "A molecule breaks one of a surface atom's bonds (the etchant: HF; the proton's relay: none; the surface: Si₀.₅Ge₀.₅(100)-(2×1), with one H on each dimer atom; the site: 1; the bond: to *Ge (a back bond); the atom's bonds to the solid: 3)", "what_changes": "the atom's end groups", "here": "H"}, {"series": "A molecule breaks one of a surface atom's bonds (the etchant: HF; the proton's relay: none; the atom's end groups: H; the atom's bonds to the solid: 3; the kind of bond: one to the solid)", "what_changes": "the surface and its site, and where an atom has unlike bonds the one that breaks", "here": "Si₀.₅Ge₀.₅(100)-(2×1), with one H on each dimer atom; site 1; (*Ge)₂(*SiH)GeH; bond to *Ge (a back bond)"}], "method": {"slab": "The slab was cut from the bulk crystal, with 7 atomic layers and an H-capped back. The lowest 2 layers and their H are held. For this record DFT relaxed all but the 32 held atoms of the slab's 80 (Ge₂₈Si₂₈H₂₄), in a periodic cell of 11.07 by 11.07 Å at 90° (1.22 nm²) that is 25 Å high.", "dft": "Plane-wave PAW DFT, with a cutoff of 570 eV (around which the plane waves fade out), a 2×2 mesh of k-points shifted from Γ by 0.5 and 0.5 of a step, Gaussian smearing of 0.01 eV and a dipole correction. Each gas is one molecule in a box, at the same cutoff. Structures were converged on r²SCAN+rVV10's own forces, to 0.03 eV/Å unless a doubt says otherwise, by our optimiser, in which a learned potential only chooses the next point. Each energy is then a single point with a search for lower electronic states, magnetic ones included. The values in HSE06-D3(BJ), rev-vdW-DF2, RPBE and ωB97M-V are such single points on r²SCAN+rVV10's structures, and not those methods' own minima or saddles. RPBE has no dispersion term, so can put a state that dispersion binds, as it does a large adsorbed molecule, far too high.", "search": "Paths were searched with the potential PET-MAD (PET-MAD-S 1.6, learned from r²SCAN without spin), with D3(BJ) added. From 2 choices of reacting atoms it relaxed 106 poses with the bonds half made, tried to climb from 12 of them to saddles, and drove the bonds from 10 other starts, and found 14 paths, repeats included. 4 of the lowest paths were then tried in DFT. The record gives one that runs downhill from the gas if there is one, and otherwise the lowest, preferring those without side reactions. Each saddle has a negative curvature in DFT, and was followed down on both sides. A lower path, or another reaction altogether, may exist. Any barrier between the gas and the path's start wasn't searched for in DFT. Beside those counts, a second search from 30 new starts, with another learned potential, offered DFT two further paths.", "zero_point_terms": "They are harmonic, from the vibrations of 12 atoms at and around the reacting bonds, with all the others held.", "warnings": "The optimiser's points go through the program's interface for dynamics, which can warn of a trajectory's energy whenever the search jumps to an unrelated structure. A real change of electronic state at a given structure shows against its single point, and is then listed as a doubt."}, "known_errors": ["Where 17 saddles from the same search were set against experiments, mostly for small molecules on silicon and metals, r²SCAN+rVV10's energy from the gas was off by 0.38 eV on average (70% of their mean size), and too low in 16. Against seven measured activation energies of eliminations from silanes, halodisilanes and germanes in the gas, r²SCAN+rVV10 with zero-point terms was off by 0.18 eV on average (8%), and missed our mark on the changes between like reactions (0.28 eV off, or about 100% of their mean size). On those molecules ωB97M-V (7%) and CCSD(T) (5%) met our marks. The highest step of one atom's removal didn't predict the measured activation energies of eight whole etches of Si and SiO₂, and missed our mark. Three of those, all by halogens or their atoms, had a stage for which no path to a stable product was found, and the other five were off by 0.8 eV on average (about 80%).", "In a random 44 steps with a whole barrier, a harder search from another seed moved that by a mean 0.04 eV (3%), and lowered no highest saddle by over 0.05 eV, but in two it found only a barrier 0.3 or 0.5 eV (5 or 48%) higher. Of eight with a partial or stray path, it lowered one by 1.05 eV (75% of those barriers' mean). Of 11 with no barrier, it gave a saddle in one. ", "Energies are electronic ones, extrapolated to no smearing, with no zero-point, thermal or entropy terms and no spin–orbit coupling. They hold for this slab and coverage, and the slab's size wasn't varied for this case."], "doubts": ["The alloy is one random arrangement, with each layer half Ge and every dimer Si–Ge, whereas Ge gathers at a real face."], "reacting_bonds": {"mechanism_searched": "The reacting Ge atom gains F, and the Ge atom from which it parts gains H.", "site_and_mechanism": "directly", "bonds_to_form": ["Ge52–F81", "Ge45–H82"], "bonds_to_break": ["F81–H82", "Ge52–Ge45"]}, "outcome": "One saddle was found on the path.", "values": [{"quantity": "barrier", "definition": "The energy of the saddle less that of the path's start.", "eV": {"r²SCAN+rVV10": 1.7, "HSE06-D3(BJ)": 1.85, "rev-vdW-DF2": 1.56, "RPBE": 1.63, "ωB97M-V": 1.92}, "agreement": "The slab's 4 methods with dispersion span 0.36 eV, or 21% of r²SCAN+rVV10's value.", "zero_point_term_to_add_eV": {"r²SCAN+rVV10": -0.09}}, {"quantity": "saddle's energy from the gas", "definition": "The energy of the saddle less that of the reactants apart. It's negative where the saddle lies below the gas's level.", "eV": {"r²SCAN+rVV10": 1.47, "HSE06-D3(BJ)": 1.66, "rev-vdW-DF2": 1.38, "RPBE": 1.68, "ωB97M-V": 1.71}, "agreement": "The slab's 4 methods with dispersion agree on the sign, and span 0.33 eV, or 22% of r²SCAN+rVV10's value. RPBE, without dispersion, has the same sign as r²SCAN+rVV10.", "zero_point_term_to_add_eV": {"r²SCAN+rVV10": -0.05}}, {"quantity": "reverse barrier", "definition": "The energy of the saddle less that of the path's end.", "eV": {"r²SCAN+rVV10": 1.17, "HSE06-D3(BJ)": 1.17, "rev-vdW-DF2": 1.05, "RPBE": 1.08, "ωB97M-V": 1.36}, "agreement": "The slab's 4 methods with dispersion span 0.31 eV, or 26% of r²SCAN+rVV10's value.", "zero_point_term_to_add_eV": {"r²SCAN+rVV10": -0.05}}, {"quantity": "largest rise", "definition": "Each method's own largest rise from one state to a later one, between the reactants and the products, among the states that it calculated. In r²SCAN+rVV10 it's from the path's start to the saddle.", "eV": {"r²SCAN+rVV10": 1.7, "HSE06-D3(BJ)": 1.85, "rev-vdW-DF2": 1.56, "RPBE": 1.68, "ωB97M-V": 1.92}, "agreement": "The slab's 4 methods with dispersion span 0.36 eV, or 21% of r²SCAN+rVV10's value.", "zero_point_term_to_add_eV": {"r²SCAN+rVV10": -0.09}}, {"quantity": "adsorption energy", "definition": "The energy of the path's start less that of the reactants apart. It's negative where the gas binds, before it reacts. Only places near the reacting sites were searched.", "eV": {"r²SCAN+rVV10": -0.23, "HSE06-D3(BJ)": -0.18, "rev-vdW-DF2": -0.18, "RPBE": 0.05, "ωB97M-V": -0.21}, "agreement": "The slab's 4 methods with dispersion agree on the sign, and span 0.05 eV, or 22% of r²SCAN+rVV10's value. RPBE, without dispersion, has the opposite sign to r²SCAN+rVV10.", "zero_point_term_to_add_eV": {"r²SCAN+rVV10": 0.04}}, {"quantity": "reaction energy", "definition": "The energy of the path's end less that of the reactants apart. It's negative where the step releases energy. The product is the minimum in which this path ends, and may not be the lowest.", "eV": {"r²SCAN+rVV10": 0.3, "HSE06-D3(BJ)": 0.49, "rev-vdW-DF2": 0.34, "RPBE": 0.6, "ωB97M-V": 0.35}, "agreement": "The slab's 4 methods with dispersion agree on the sign, and span 0.19 eV, or 63% of r²SCAN+rVV10's value. RPBE, without dispersion, has the same sign as r²SCAN+rVV10.", "zero_point_term_to_add_eV": {"r²SCAN+rVV10": 0.01}}, {"quantity": "reaction energy to the lowest product found", "definition": "The same equation's energy, to the lowest product found, which was built from another form of it by exchanging the places of unlike groups on one or two atoms, and relaxed by DFT. No path to that product was calculated. This case's series take this value. Its route or site: directly. In it Ge45 is bonded to H82, Si53, Si37 and Si40; Ge52 is bonded to H76, F81, Si49 and Ge44; F81 is bonded to Ge52; H82 is bonded to Ge45.", "eV": {"r²SCAN+rVV10": 0.11, "HSE06-D3(BJ)": 0.32, "rev-vdW-DF2": 0.16, "RPBE": 0.47, "ωB97M-V": 0.16}, "agreement": "The slab's 4 methods with dispersion agree on the sign, and span 0.21 eV, or 191% of r²SCAN+rVV10's value. RPBE, without dispersion, has the same sign as r²SCAN+rVV10."}], "rate_constants": {"about": "log₁₀ of rates in s⁻¹ over one saddle at one site, by harmonic transition-state theory. Each takes its method's energies, and r²SCAN+rVV10's quantum vibrations of the atoms that the zero-point terms cover, with those under 50 cm⁻¹ raised to that. The spread is that of the methods with dispersion. It isn't the whole error, since tunnelling, other paths, anharmonic motion and the other atoms' entropy are left out. None is given where a barrier is too low for the theory, or from a molecule that the method binds by under 3kT. They haven't been checked against measurements, and aren't rates of growth or etching.", "tables": [{"of": "From the gas over the saddle. It's for a free site and an ideal gas at 1 Torr, and holds while adsorbed molecules mostly desorb again. None is given where they would mostly fill the site.", "rates": [{"celsius": 25, "log10_per_second": {"r²SCAN+rVV10": -20.7, "HSE06-D3(BJ)": -23.9, "rev-vdW-DF2": -19.2, "RPBE": -24.2, "ωB97M-V": -24.8}, "spread_in_decades": 5.6}, {"celsius": 250, "log10_per_second": {"r²SCAN+rVV10": -10.5, "HSE06-D3(BJ)": -12.3, "rev-vdW-DF2": -9.6, "RPBE": -12.4, "ωB97M-V": -12.8}, "spread_in_decades": 3.2}, {"celsius": 600, "log10_per_second": {"r²SCAN+rVV10": -4.9, "HSE06-D3(BJ)": -6.0, "rev-vdW-DF2": -4.4, "RPBE": -6.1, "ωB97M-V": -6.3}, "spread_in_decades": 1.9}]}, {"of": "From the path's start over the saddle. The molecule can desorb instead, so this doesn't rank gases by how readily they react.", "rates": [{"celsius": 25, "log10_per_second": {"r²SCAN+rVV10": -15.2, "HSE06-D3(BJ)": -17.6, "rev-vdW-DF2": -12.8, "RPBE": null, "ωB97M-V": -18.9}, "spread_in_decades": 6.1}, {"celsius": 250, "log10_per_second": {"r²SCAN+rVV10": -3.6, "HSE06-D3(BJ)": -5.0, "rev-vdW-DF2": -2.3, "RPBE": null, "ωB97M-V": -5.7}, "spread_in_decades": 3.4}]}, {"of": "Backwards from the path's end over the saddle.", "rates": [{"celsius": 25, "log10_per_second": {"r²SCAN+rVV10": -6.2, "HSE06-D3(BJ)": -6.2, "rev-vdW-DF2": -4.1, "RPBE": -4.6, "ωB97M-V": -9.4}, "spread_in_decades": 5.3}, {"celsius": 250, "log10_per_second": {"r²SCAN+rVV10": 2.0, "HSE06-D3(BJ)": 2.0, "rev-vdW-DF2": 3.2, "RPBE": 2.9, "ωB97M-V": 0.2}, "spread_in_decades": 3.0}, {"celsius": 600, "log10_per_second": {"r²SCAN+rVV10": 6.4, "HSE06-D3(BJ)": 6.4, "rev-vdW-DF2": 7.1, "RPBE": 6.9, "ωB97M-V": 5.3}, "spread_in_decades": 1.8}]}]}, "states": {"about": "All of these are r²SCAN+rVV10's, unless a key names another method. An atom's number is its place in the cell, and a bonded neighbour is any atom within about 1.3 times the sum of the covalent radii, which at a saddle can be a mere contact. Energies count from the surface before the step, with any arriving gas far away. An imaginary wavenumber is from DFT's curvature along a direction that the optimiser's model gave, so its size is a lower limit. Stiff vibrations are the harmonic ones above 1300 cm⁻¹, of the atoms around the reacting bonds alone. Bader's charges are left out where their basins were doubtful, and on a slab with covalent bonds between like atoms, where their signs can mislead. Löwdin's are on another scale, and are too positive by the electrons that their orbitals miss, as their mean shows. A slab's gap and edges are those of the whole thin slab at its k-points, surface states and underside included, so they aren't the material's own. Those points omit Γ, so they can overstate even the slab's gap, and serve only to compare states. Where a molecule has no bound empty level, its LUMO is a state of its box. The dipole is the whole cell's, and is positive where its positive end is on top.", "in_order": [{"state": "the surface before the step", "is": "a minimum", "lengths_Å": {"Ge52–Ge45": 2.45}, "stiff_vibrations_per_cm": [2055, 2159, 2162], "bonded_neighbours_Å": {"Ge45": "Si53 2.39, Si37 2.40, Si40 2.44, Ge52 2.45", "Ge52": "H76 1.54, Ge44 2.44, Ge45 2.45, Si49 2.45"}, "loewdin_charges_e": {"Ge45": -0.07, "Ge52": 0.08, "mean of all atoms": 0.03}, "gap_eV": {"r²SCAN+rVV10": 1.68, "HSE06-D3(BJ)": 2.07}, "band_edges_from_the_vacuum_eV": {"r²SCAN+rVV10": {"highest_filled": -5.06, "lowest_empty": -3.38}, "HSE06-D3(BJ)": {"highest_filled": -5.27, "lowest_empty": -3.2}}, "dipole_e_Å": 0.01}, {"state": "the arriving gas", "is": "a molecule of HF", "lengths_Å": {"F81–H82": 0.92}, "stiff_vibrations_per_cm": [4095], "bonded_neighbours_Å": {"F81": "H82 0.92", "H82": "F81 0.92"}, "loewdin_charges_e": {"F81": -0.46, "H82": 0.53, "mean of all atoms": 0.04}, "homo_lumo_gap_eV": {"r²SCAN+rVV10": 9.73, "HSE06-D3(BJ)": 10.74}}, {"state": "the path's start", "is": "a minimum", "energy_eV": -0.23, "lengths_Å": {"Ge52–F81": 3.69, "Ge45–H82": 3.07, "F81–H82": 0.93, "Ge52–Ge45": 2.45}, "stiff_vibrations_per_cm": [2061, 2068, 2158, 3844], "bonded_neighbours_Å": {"Ge45": "Si53 2.39, Si37 2.40, Si40 2.44, Ge52 2.45", "Ge52": "H76 1.54, Ge44 2.44, Ge45 2.45, Si49 2.45", "F81": "H82 0.93", "H82": "F81 0.93"}, "loewdin_charges_e": {"Ge45": -0.07, "Ge52": 0.08, "F81": -0.45, "H82": 0.49, "mean of all atoms": 0.03}, "gap_eV": {"r²SCAN+rVV10": 1.67, "HSE06-D3(BJ)": 2.07}, "dipole_e_Å": -0.01}, {"state": "the saddle", "is": "a saddle", "energy_eV": 1.47, "lengths_Å": {"Ge52–F81": 2.07, "Ge45–H82": 1.9, "F81–H82": 1.08, "Ge52–Ge45": 3.15}, "angles_deg": {"H82–F81–Ge52": 84, "Ge45–Ge52–F81": 65, "F81–H82–Ge45": 164, "Ge52–Ge45–H82": 44}, "imaginary_wavenumber_per_cm": 358, "stiff_vibrations_per_cm": [1498, 2011, 2156, 2161], "bonded_neighbours_Å": {"Ge45": "H82 1.90, Si53 2.40, Si37 2.40, Si40 2.43", "Ge52": "H76 1.55, F81 2.07, Si49 2.43, Ge44 2.44", "F81": "H82 1.08, Ge52 2.07", "H82": "F81 1.08, Ge45 1.90"}, "loewdin_charges_e": {"Ge45": -0.27, "Ge52": 0.41, "F81": -0.4, "H82": 0.33, "mean of all atoms": 0.03}, "gap_eV": {"r²SCAN+rVV10": 1.45, "HSE06-D3(BJ)": 1.84}, "dipole_e_Å": -0.06}, {"state": "the path's end", "is": "a minimum", "energy_eV": 0.3, "lengths_Å": {"Ge52–F81": 1.76, "Ge45–H82": 1.53, "F81–H82": 2.28, "Ge52–Ge45": 3.7}, "stiff_vibrations_per_cm": [2024, 2113, 2155, 2186], "bonded_neighbours_Å": {"Ge45": "H82 1.53, Si53 2.38, Si37 2.40, Si40 2.40", "Ge52": "H76 1.55, F81 1.76, Si49 2.43, Ge44 2.51", "F81": "Ge52 1.76", "H82": "Ge45 1.53"}, "loewdin_charges_e": {"Ge45": 0.01, "Ge52": 0.63, "F81": -0.49, "H82": -0.03, "mean of all atoms": 0.03}, "gap_eV": {"r²SCAN+rVV10": 1.77, "HSE06-D3(BJ)": 2.17}, "dipole_e_Å": -0.17}]}, "structures": {"about": "Positions in Å of the reacting groups and the atoms that hold them, with the vacuum along +z. The minima and saddles are r²SCAN+rVV10's. The slab is periodic in its plane, so two bonded atoms may be printed a cell apart.", "the path's start": "Si37 8.27 5.55 12.35; Si40 11.11 2.76 12.59; Ge44 6.83 1.44 13.93; Ge45 9.62 4.23 13.83; Si49 6.06 5.08 15.11; Ge52 7.77 3.33 15.16; Si53 10.51 6.06 15.09; H76 8.19 3.00 16.60; F81 11.17 2.91 16.53; H82 11.00 3.83 16.54", "the saddle": "Si37 8.28 5.48 12.42; Si40 11.12 2.80 12.57; Ge44 6.77 1.40 13.91; Ge45 9.63 4.16 13.92; Si49 5.92 5.21 15.15; Ge52 7.14 3.15 15.57; Si53 10.55 6.04 15.09; H76 6.59 2.65 16.93; F81 8.96 3.00 16.54; H82 9.37 3.34 15.60", "the path's end": "Si37 8.26 5.50 12.37; Si40 11.18 2.77 12.49; Ge44 6.78 1.47 14.06; Ge45 9.76 4.24 13.75; Si49 5.82 5.23 15.18; Ge52 6.93 3.19 15.88; Si53 10.54 6.01 15.13; H76 6.06 2.60 17.02; F81 8.43 3.46 16.75; H82 8.95 3.21 14.54"}, "run_times": ["search for the step's paths with the learned potential PET-MAD and D3(BJ) (82 atoms): 1,953 s on 16 vCPUs (AMD EPYC).", "starts for a second search with the learned potential PET-MAD and D3(BJ) (82 atoms): 138 s on 8 vCPUs (AMD EPYC).", "searches for saddles and their ends with a learned potential, and not DFT (82 atoms): 8 s on one shared H100.", "single points on a second search's paths with the learned potential PET-MAD and D3(BJ) (82 atoms): 30 s on 4 vCPUs (AMD EPYC).", "r²SCAN+rVV10 relaxation, with the learned potential PET-MAD choosing the steps, 6 runs (80 to 82 atoms): 38 to 122 s each on 16 vCPUs (AMD EPYC, Intel Xeon 6975P-C).", "r²SCAN+rVV10 single point, with a search for lower electronic states, 9 runs (80 to 82 atoms): 73 to 171 s each on 16 vCPUs (AMD EPYC, AMD EPYC 9755, Intel Xeon).", "r²SCAN+rVV10 relaxation of a molecule in the DFT code, with the learned potential PET-MAD choosing the steps (2 atoms): 11 s on 8 vCPUs (AMD EPYC).", "r²SCAN+rVV10 single point of a molecule in the DFT code, with a search for lower electronic states (2 atoms): 17 s on 8 vCPUs (AMD EPYC).", "r²SCAN+rVV10 search for saddles and their ends in the DFT code, with the learned potential PET-MAD choosing the steps (82 atoms): 2,480 s on 16 vCPUs (Intel Xeon).", "rev-vdW-DF2 single point, with a search for lower electronic states, 2 runs (80 to 82 atoms): 45 to 128 s each on 16 vCPUs (AMD EPYC, AMD EPYC 9755).", "RPBE single point, with a search for lower electronic states, 2 runs (80 to 82 atoms): 48 to 93 s each on 16 vCPUs (AMD EPYC, AMD EPYC 9755).", "HSE06-D3(BJ) single point, with a search for lower electronic states (82 atoms): 19 s on one H100.", "ωB97M-V single point, with a search for lower electronic states, 2 runs (80 to 82 atoms): 53 to 58 s each on one H100.", "rev-vdW-DF2 single point of a molecule in the DFT code, with a search for lower electronic states (2 atoms): 9 s on 8 vCPUs (AMD EPYC).", "RPBE single point of a molecule in the DFT code, with a search for lower electronic states (2 atoms): 6 s on 8 vCPUs (AMD EPYC).", "HSE06-D3(BJ) single point of a molecule in the DFT code, with a search for lower electronic states (2 atoms): 12 s on 8 vCPUs (AMD EPYC).", "ωB97M-V single point of a molecule in the DFT code, with a search for lower electronic states (2 atoms): 30 s on 8 vCPUs (AMD EPYC).", "HSE06-D3(BJ) single point, with a search for lower electronic states (80 atoms): 22 s on one H200.", "rev-vdW-DF2 single points on 3 structures in the DFT code, with a search for lower electronic states (82 atoms): 289 s on 16 vCPUs (AMD EPYC).", "RPBE single points on 3 structures in the DFT code, with a search for lower electronic states (82 atoms): 290 s on 16 vCPUs (Intel Xeon).", "HSE06-D3(BJ) single points on 3 structures in the DFT code, with a search for lower electronic states (82 atoms): 57 s on one H200.", "ωB97M-V single points on 3 structures in the DFT code, with a search for lower electronic states (82 atoms): 146 s on one H200.", "r²SCAN+rVV10 force constants by finite differences in the DFT code, 4 runs (80 to 82 atoms): 464 to 1,224 s each on 16 vCPUs (AMD EPYC).", "r²SCAN+rVV10 force constants by finite differences in the DFT code (2 atoms): 25 s on 8 vCPUs (AMD EPYC)."]}